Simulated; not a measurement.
{"formula": "VO(H2PO4)2", "space_group": "P4/ncc", "property": "Bader charges", "method": {"name": "r²SCAN+U (U = 1 eV on V), with Bader's analysis of the density", "program": "our DFT code", "known_error": "In our tests on over 100 crystals, our DFT code's and VASP's mean charges of an element differed by 0.01 e in the median, and by about 0.3 e at most, in perchlorates, where our DFT code's match a calculation with all the electrons."}, "notes": ["Sites are numbered by element in the order of the structure's list, and are given only where an element's atoms differ by 0.05 e or more.", "A Bader charge is not an oxidation state: in a salt it's usually smaller, and in an alloy it also counts how the atoms share the space.", "Our own script averages the atoms' charges, and gives any maximum of the density on a bond between two like atoms of a non-metal or metalloid to those atoms.", "The remaining notes are on the crystal's structure and ground state.", "r²SCAN+U can choose the wrong magnetic order, or give one to a crystal that really has none.", "A U can give moments to a compound with one d electron that really has none, as it does the metal SrVO₃, and VO₂, whose ions really pair."], "caution": "The crystal's structure or ground state is in some doubt; see the notes after the results.", "structure": {"origin_choice": 2, "cell": {"a": 8.98, "c": 7.837}, "sites": [["V", "4c", 0.25, 0.25, 0.1984], ["H", "16g", 0.0779, 0.7125, 0.0554], ["P", "8f", 0.5402, 0.4598, 0.25], ["O", "4c", 0.25, 0.25, 0.4931], ["O", "16g", 0.0732, 0.1238, 0.7423], ["O", "16g", 0.1141, 0.6138, 0.0874]], "relaxed_in": "r²SCAN+U (U = 1 eV on V)", "starting_structure": "a measured one from the Crystallography Open Database"}, "values": {"mean_charges_e": {"V": 2.21, "H": 0.66, "P": 3.9, "O": -1.41}, "charges_of_unlike_sites_e": {"O1": -0.9, "O2": -1.5, "O3": -1.44}, "mean_basin_volumes_Å3": {"V": 7.2, "H": 1.8, "P": 2.7, "O": 15.3}}, "ground_state": {"method": "r²SCAN+U", "program": "our DFT code", "energy_above_hull_meV_per_atom": 0, "magnetic_order": "antiferromagnetic", "kind_of_order_is_decided_in_this_method": false}, "notes_on_the_results": {"notes": ["The remaining notes are on the crystal's structure and ground state.", "The magnetic order is undecided, since the lowest states are too close to rank with confidence."]}, "run_times": {"this_property": ["Our DFT code, r²SCAN+U single point with Bader charges (64 atoms, 72 k-points, spin-polarised): 2.0 min on 16 vCPUs (AMD EPYC)."]}}